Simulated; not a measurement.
{"formula": "Ti4V9", "space_group": "R-3m", "property": "relaxed structure and formation energy", "method": {"name": "r²SCAN", "program": "dft", "known_error": "On alloys and other crystals with few anions or none in our tests, it missed measured formation enthalpies by 0.05 eV per atom and volumes by 1.5% on average. Its competing phases and elements may have used any of our builds. Put on one zero, their energies agreed within 0.13 meV per atom in nine of ten, but about one magnetic run in fifty ended in another state."}, "notes": ["A learned potential took the relaxation's first steps, and DFT finished it. No distortion of lower symmetry was looked for, except any that an order of spins or orbitals brings, so the crystal may be unstable against one.", "The hull is built from a list of measured and predicted phases of these elements, in the same method. Most of those were relaxed by a learned potential and then loosely by DFT, which in a few left the potential's cell as it was.", "In our tests the cohesive energies of 22 transition metals missed by 0.4 eV per atom on average, and a compound carries its elements' errors in proportion.", "The states at the Fermi level are averaged over about 0.1 eV.", "A label such as Ti1 counts that element's sites, in the structure's order.", "The formation energy is relative to ω-Ti (lower in r²SCAN than its usual form) and bcc V.", "Our list of phases has no other structure of this formula, so none was compared."], "structure": {"cell": {"a": 4.965, "c": 26.692}, "sites": [["Ti", "6c", 0, 0, 0.1666], ["Ti", "6c", 0, 0, 0.4537], ["V", "3a", 0, 0, 0], ["V", "6c", 0, 0, 0.3501], ["V", "18h", 0.1636, 0.8364, 0.7391]], "relaxed_in": "r²SCAN", "before_relaxation": {"source": "a calculated one from the Open Quantum Materials Database", "space_group": "R-3m", "cell": {"a": 4.931, "c": 26.725}, "sites": [["Ti", "6c", 0, 0, 0.1664], ["Ti", "6c", 0, 0, 0.4544], ["V", "3a", 0, 0, 0], ["V", "6c", 0, 0, 0.3502], ["V", "18h", 0.1633, 0.8367, 0.7391]]}}, "values": {"formation_energy_eV_per_atom": 0.111, "energy_above_hull_meV_per_atom": 127, "cohesive_energy_eV_per_atom": 4.56, "band_gap_eV": 0.0, "states_at_fermi_level_per_eV_per_atom": 1.01, "unenhanced_sommerfeld_coefficient_mJ_per_K2_per_mol_of_atoms": 2.37, "density_g_per_cm3": 5.68, "volume_Å3_per_atom": 14.61, "magnetic_order": "none", "dimensions_of_bonding": 3, "is_polar": false, "nearest_neighbours_Å": {"V–V": 2.42, "Ti–Ti": 2.47, "Ti–V": 2.77}, "neighbours": {"Ti1": "9 Ti (3 at 2.87 and 6 at 3.12 Å) and 6 V (3 at 2.88 and 3 at 2.91 Å)", "Ti2": "7 Ti (1 at 2.47 and 6 at 3.12 Å) and 7 V (1 at 2.77 and 6 at 2.79 Å)", "V1": "12 V (6 at 2.42 and 6 at 2.90 Å) [icosahedron]", "V2": "1 Ti at 2.77 Å and 15 V at 2.77 to 3.00 Å", "V3": "8 V at 2.42 to 2.89 Å and 4 Ti (2 at 2.79, 1 at 2.88 and 1 at 2.91 Å) [icosahedron]"}, "lowest_mixture_of_other_formulas": [{"formula": "TiV2", "space_group": "I4/mmm", "share_of_atoms": 0.923, "formation_energy_eV_per_atom": -0.016, "structure_is_from": "Alexandria"}, {"formula": "V", "share_of_atoms": 0.077}], "energy_above_that_mixture_meV_per_atom": 127}, "notes_on_the_results": {"notes": ["No lower state came from starting with parallel or opposed spins."]}, "run_times": {"relaxation_and_ground_state": ["The learned potential PET-OMat, first guess at the structure, which DFT may not use (13 atoms): 12 s on 4 vCPUs (Intel Xeon).", "r²SCAN single point, 12 runs (13 atoms): from 15 s (256 k-points, light settings) to 74 s (256 k-points, spin-polarised, light settings) on 4 vCPUs (Intel Xeon), summing to 9.0 min.", "r²SCAN single point, 9 runs (spin-polarised): from 15 s to 2.0 min (both of those: 26 atoms, 128 k-points, light settings) on 16 vCPUs (Intel Xeon), summing to 9.2 min.", "r²SCAN relaxation (13 atoms, 242 k-points, 8 steps): 16 s on 16 vCPUs (Intel Xeon).", "r²SCAN single point with band energies (13 atoms, 256 k-points, bands at 150 k-points): 18 s on 16 vCPUs (Intel Xeon).", "Together these used 3.2 vCPU-hours."]}}